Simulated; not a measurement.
{"formula": "BiSbTe3", "space_group": "R3m", "property": "Seebeck coefficient against doping and temperature", "of": {"carriers": "holes"}, "method": {"name": "Boltzmann equation at a constant relaxation time, on HSE06's bands with spin–orbit coupling, as our own script fitted them to its levels and r²SCAN's", "program": "The DFT code and BoltzTraP2 26.3.1", "known_error": "In our tests on five undoped semimetals at 300 K, it had the wrong sign in two, and missed the measured coefficients by 8 to 79 μV/K, while it gave another, Fe₂VAl, a false gap of about 1 eV. In later tests with the DFT code on ScAs and WSi₂, whose bands overlap by over 1 eV, it had the right signs, and missed their small coefficients by up to 7 μV/K. In our tests on 16 doped crystals with gaps under 1 eV in r²SCAN, it missed 66 measured coefficients by 20 μV/K in the median, and nine in ten by under 70. Our checks add no k-points between the lines that a note describes, so a value can occasionally be off by several times what they show, above all where many bands cross near an edge, as in a supercell."}, "notes": ["Each mass is that of one parabolic band with as many holes and the same conductivity or Seebeck coefficient. Those are of the holes alone, and count the undoped crystal's own among them.", "The values without an axis are for grains of all orientations side by side.", "While one sign of carrier conducts, the coefficient depends on how the relaxation time changes with energy, and not on its length. The second set of values has scattering in proportion to the density of states, which in doped crystals missed measurements by more, nearly always falling short, and sometimes had the wrong sign.", "The highest power factor is sought among the dopings of 10¹⁷ to 10²¹ per cm³ that give the coefficient the carriers' own sign, and leave the Fermi level within 0.5 eV of the gap.", "Doping only moves the Fermi level in the static crystal's bands, which is crude at 10²¹ per cm³. Phonon drag and polarons are left out, and whether the crystal can be so doped or so heated isn't calculated.", "The remaining notes are on the crystal's structure and ground state.", "Without spin–orbit coupling, the gap in r²SCAN+rVV10 of a compound of Pb, Bi or Po can be far wider than the real one, as it is in PbTe and Bi₂Te₃.", "With spin–orbit coupling a gap in r²SCAN+rVV10 is usually too narrow, so it needn't be nearer the real one than the gap without."], "caution": "Some of these results are doubtful; see the notes after them.", "structure": {"cell": {"a": 4.338, "c": 31.251}, "sites": [["Bi", "3a", 0, 0, 0], ["Sb", "3a", 0, 0, 0.2046], ["Te", "3a", 0, 0, 0.3893], ["Te", "3a", 0, 0, 0.6006], ["Te", "3a", 0, 0, 0.8181]], "relaxed_in": "r²SCAN+rVV10", "starting_structure": "a calculated one from the Materials Project"}, "values": {"net_doping_per_cm3": [1e+18, 1e+19, 1e+20, 1e+21], "seebeck_coefficient_microvolt_per_K": {"300 K": [111, 190, 110, 30], "600 K": [29, 112, 172, 62], "900 K": [20, 47, 174, 99]}, "seebeck_coefficient_with_scattering_by_density_of_states_microvolt_per_K": {"300 K": [89, 79, 11, -5], "600 K": [-38, 1, 42, 2], "900 K": [-70, -61, 11, 13]}, "seebeck_coefficient_by_axis_microvolt_per_K": {"a": {"300 K": [90, 186, 108, 28], "600 K": [5, 89, 168, 59], "900 K": [-3, 23, 161, 94]}, "c": {"300 K": [240, 208, 115, 37], "600 K": [199, 239, 187, 74], "900 K": [176, 197, 227, 116]}}, "conductivity_over_relaxation_time_1e18_per_ohm_m_s": {"300 K": [0.52, 1.9, 13, 63], "600 K": [2.8, 3.0, 11, 60], "900 K": [6.4, 6.4, 10, 56]}, "conductivity_over_relaxation_time_by_axis_1e18_per_ohm_m_s": {"a": {"300 K": [0.68, 2.3, 16, 72], "600 K": [3.7, 3.9, 13, 69], "900 K": [8.4, 8.4, 13, 64]}, "c": {"300 K": [0.22, 0.97, 7.5, 43], "600 K": [1.0, 1.4, 6.5, 41], "900 K": [2.4, 2.6, 6.1, 40]}}, "undoped_seebeck_coefficient_microvolt_per_K": {"300 K": 17, "600 K": 19, "900 K": 17}, "undoped_seebeck_coefficient_with_scattering_by_density_of_states_microvolt_per_K": {"300 K": 43, "600 K": -43, "900 K": -71}, "undoped_seebeck_coefficient_by_axis_microvolt_per_K": {"a": {"300 K": -7, "600 K": -5, "900 K": -6}, "c": {"300 K": 195, "600 K": 192, "900 K": 174}}, "undoped_conductivity_over_relaxation_time_1e18_per_ohm_m_s": {"300 K": 0.48, "600 K": 2.8, "900 K": 6.4}, "undoped_conductivity_over_relaxation_time_by_axis_1e18_per_ohm_m_s": {"a": {"300 K": 0.63, "600 K": 3.7, "900 K": 8.4}, "c": {"300 K": 0.17, "600 K": 1.0, "900 K": 2.4}}, "undoped_carriers_of_each_sign_per_cm3": {"300 K": 1.3e+18, "600 K": 1e+19, "900 K": 3e+19}, "fermi_level_below_the_valence_band_top_eV": {"300 K": [-0.02, 0.04, 0.14, 0.34], "600 K": [-0.04, -0.01, 0.1, 0.33], "900 K": [-0.06, -0.05, 0.05, 0.3]}, "conductivity_mass_in_electron_masses": {"300 K": [0.14, 0.16, 0.22, 0.45], "600 K": [0.22, 0.22, 0.26, 0.47], "900 K": [0.3, 0.3, 0.33, 0.5]}, "seebeck_mass_in_electron_masses": {"300 K": [0.37, 0.44, 0.87, 1.0], "600 K": [0.71, 0.72, 0.86, 1.1], "900 K": [0.89, 0.9, 0.95, 1.2]}, "highest_power_factor_over_relaxation_time_1e10_W_per_m_K2_s": {"300 K": 16, "600 K": 35, "900 K": 57}, "doping_at_that_power_factor_per_cm3": {"300 K": 1e+20, "600 K": 2e+20, "900 K": 5e+20}, "seebeck_coefficient_at_that_power_factor_microvolt_per_K": {"300 K": 106, "600 K": 138, "900 K": 129}, "gap_of_these_bands_eV": 0.06}, "ground_state": {"method": "r²SCAN+rVV10", "program": "dft", "energy_above_hull_meV_per_atom": 2, "magnetic_order": "none"}, "notes_on_the_results": {"notes": ["The bands are r²SCAN's, corrected by a fit to HSE06's own levels at 47 k-points. Near the edges the fit misses a point that is left out of it by about 5 meV, on average.", "The bands have a gap of 0.06 eV, against a gap of 0.04 eV in r²SCAN with spin–orbit coupling. A narrow gap or an overlap can change much with the method, and these results with it. HSE06 was made self-consistent on a thin k-mesh, which can widen a narrow gap by about 0.05 eV.", "Within 0.3 eV of their top, the valence bands have maxima at a point near k = (0, 0.09, 1.16) (6 valleys, with one spin), at a point near k = (0, 0.13, 1.34) (6 valleys, with one spin, 0.11 eV lower) and at a point near k = (0.13, 0.11, 0.01) (6 valleys, with one spin, 0.27 eV lower). Here k is in the reciprocal axes of the conventional cell. Valleys with a barrier of under 15 meV between them count as one. Where the coupling parts the spins, a valley that is named for a point may lie beside it. Where two bands cross, the interpolation can make the crossing look like a valley.", "The sums count the calculated bands' states within 1.2 eV of the band edges, with BoltzTraP2's limit on the Fermi function's argument (fd._FD_XMAX) set to 60. For the second set, our script finds the mean squared velocity at each energy in bins of 0.005 meV, on up to eight randomly shifted k-meshes.", "BoltzTraP2 interpolated the bands from 2,178 k-points that symmetry leaves distinct, and misses further points near the edges by about 1 meV. The crystal's lattice planes lie up to 10.4 Å apart, so each k-point near a band edge was put on a line of 16 across the zone, at right angles to those planes. As a check, the sums were repeated with lines of half as many, and with a Fourier series that is smoother from one line to the next, and on a coarser mesh of the interpolated bands, each time with other random shifts. That changes the given tables of Seebeck coefficients and conductivities by 3% or less, with a coefficient's size taken as at least 86 μV/K and at most 500.", "The undoped crystal's own electrons and holes change the coefficient by 10 μV/K or more up to 10¹⁸ per cm³ at 300 K, up to 10¹⁹ at 600 K and up to 10²⁰ at 900 K, and the second set's often at heavier doping and lower temperature too. Those values hang on the gap, and on giving electrons and holes the same relaxation time.", "The undoped values hang on the gap, and the coefficient above all on the assumption that electrons and holes have the same relaxation time. At 600 and 900 K the two sets disagree even in its sign, so the bands alone don't settle it."]}, "run_times": {"this_property": ["r²SCAN single point, 2 runs (5 atoms): 9 s (64 k-points) and 10 s (338 k-points) on 4 vCPUs.", "r²SCAN single point with band energies, 3 runs (5 atoms, 144 k-points): from 8 s (bands at 14 k-points) to 15 s (bands at 88 k-points) on 4 vCPUs (AMD EPYC), summing to 31 s.", "r²SCAN+SOC single point with band energies, 16 runs (5 atoms, 121 k-points): from 14 s (bands at 42 k-points) to 82 s (bands at 167 k-points) on 16 vCPUs, summing to 14 min.", "r²SCAN+SOC single point with band energies, 3 runs (5 atoms, 121 k-points): from 16 s (bands at 14 k-points) to 21 s (bands at 20 k-points) on 4 vCPUs (AMD EPYC), summing to 54 s.", "Gaussian-process model of a hybrid's correction to the bands, 3 runs: 3 s each on 4 vCPUs (AMD EPYC), summing to 9 s.", "HSE06+SOC single point with band energies, 2 runs (5 atoms, 32 k-points, light settings): 1.9 min (bands at 17 k-points) and 2.5 min (bands at 22 k-points) on 16 vCPUs (AMD EPYC).", "BoltzTraP2, band interpolation and Boltzmann transport, 4 runs (5 atoms, 12 bands): from 73 s to 3.0 min (both of those: 2,178 irreducible k-points) on 4 vCPUs (Intel Xeon), summing to 8.1 min.", "BoltzTraP2, band interpolation and search for valleys (5 atoms, 12 bands, 511 irreducible k-points): 32 s on 4 vCPUs (Intel Xeon).", "Together these used 5.5 vCPU-hours."]}}